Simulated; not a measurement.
{"formula": "V4Sn2CN", "space_group": "P-3m1", "property": "Mössbauer parameters", "of": {"nucleus": "119Sn"}, "method": {"name": "r²SCAN", "program": "dft", "known_error": "In our tests its isomer shifts missed 27 measured ones by 0.12 mm/s on average, and its splittings were typically a quarter off, and too large for tin(II)."}, "notes": ["The parameters are for atoms at rest. Velocities are for the γ ray of 23.87 keV. The splitting has the sign of eQVzz, for the excited level's tabulated quadrupole moment Q of −132 mb (Stone, IAEA, INDC(NDS)-0833, 2021).", "The hyperfine field rests on the calculated magnetic order, leaves out its orbital and dipolar parts, and isn't given as a value. At Sb in Pd₂MnSb it was 15% too large (Phys. Rev. C 13, OSTI 7362589).", "The isomer shift is against CaSnO₃ or SnO₂, from the density at the nucleus by a straight line that is fitted to the measured shifts of 27 sites. How well it ranks similar crystals hasn't been tested.", "Spin–orbit coupling is left out, which can move the gradients at and beside Sn. In our tests it moved some heavy elements' by next to nothing, and Bi's in Bi₂Se₃ by over half.", "The gradients are those of the magnetic state, whose order, uneven filling of the orbitals or slight distortion can give a site a gradient or an asymmetry that the structure's symmetry forbids.", "The remaining notes are on the crystal's structure and ground state.", "r²SCAN can give a metal moments that are too large, or that the real one lacks, and can choose the wrong order."], "structure": {"cell": {"a": 3.12, "c": 12.949}, "sites": [["V", "2d", "1/3", "2/3", 0.0766], ["V", "2d", "1/3", "2/3", 0.4261], ["Sn", "2d", "1/3", "2/3", 0.7503], ["C", "1a", 0, 0, 0], ["N", "1b", 0, 0, 0.5]], "relaxed_in": "r²SCAN", "starting_structure": "a calculated one from the Open Quantum Materials Database"}, "values": {"sites": {"Sn": {"isomer_shift_mm_per_s": 1.99, "quadrupole_splitting_mm_per_s": 2.38, "Vzz_1e21_V_per_m2": -28.7, "asymmetry": 0, "Vzz_axis": "along c", "contact_hyperfine_field_T": null}}}, "ground_state": {"method": "r²SCAN", "program": "dft", "energy_above_hull_meV_per_atom": 85, "magnetic_order": "antiferromagnetic"}, "notes_on_the_results": {"notes": ["At Sn the calculation gives a contact hyperfine field of size 27.9 T.", "By Löwdin's projections, Sn's valence shell holds 1.45 s and 2.90 p electrons, of which the p orbital along the axis of Vzz holds 1.24 electrons, and the two across it 0.83 each on average. These counts move charge from anions to cations, so they compare only between sites with like neighbours, and to about 0.03 electron. In our tests such counts followed large changes of a gradient, but not always those of about 10%. In a few test crystals an s electron was worth about +3.6 mm/s of shift, and a p electron −0.4."]}, "run_times": {"this_property": ["r²SCAN single point with electric field gradients, 2 runs (8 atoms, spin-polarised): 98 s (4,500 k-points) and 2.0 min (2,000 k-points) on 16 vCPUs.", "r²SCAN single point (8 atoms, 972 k-points, spin-polarised): 33 s on 16 vCPUs (Intel Xeon).", "Together these used 68 vCPU-minutes."]}}